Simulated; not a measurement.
{"property": "hyperfine couplings of a paramagnetic defect, as ESR and ENDOR would see them", "host": "wurtzite ZnO", "formula": "ZnO", "defect": "Ag on a site of Zn next to an interstitial Li", "symbol": "Ag_Zn–Li_i", "charge": 1, "spin_S": "1/2", "method": "Every coupling is calculated by DFT, and not measured, in the plane-wave PAW program VASP 6.6.1 (a patched build), with the tensors as in Szász, Hornos, Marsman and Gali (Phys. Rev. B 88, 075202). Each is under its method's name: the screened hybrid HSE06; DD-PBE0, an unscreened hybrid with a share of 1/ε∞ = 0.229 of exact exchange (with ε∞ from r²SCAN in our DFT code); the meta-GGA r²SCAN; or the GGA PBEsol. With less exact exchange a trapped carrier tends to spread further. The cell has 140 sites, on r²SCAN's lattice from our DFT code, with the Γ point alone, a cutoff of 435 eV and the PAW files Ag_sv_GW, Li_sv_GW, O and Zn_GW. The starting structure and the spin came from an earlier search over sites, shapes and spins, in r²SCAN and HSE06 in our DFT code. HSE06 relaxed it at that spin, aiming at forces under 0.05 eV/Å. Each method was then made self-consistent at that one structure and spin, from HSE06's orbitals. To show the one k-point's error, which is probably smaller in the hybrids, PBEsol was also run on a 2×2×2 Monkhorst–Pack mesh. The contact term includes VASP's perturbative term for the core's polarisation at Ag and O, which VASP finds with a GGA's potential in every method. It leaves out the frozen core's polarisation at Zn. The calculation is scalar-relativistic, with no spin–orbit coupling, and so has no g shift and no orbital term. It has no vibrations either. Nuclear spins, moments and abundances are from EasySpin's table, after Stone (IAEA INDC(NDS)-0658 and 0650). For Zn the quadrupole moment is from Stone's later table (INDC(NDS)-0833).", "lab_check": "For transition-metal guests' own nuclei, the method missed its check against 28 measured couplings: HSE06's median error in a coupling's size was 39%, with 8 within 30%. DD-PBE0's was 39%, r²SCAN's 51% and PBEsol's 48%. Even the 16 d³ and d⁵ ions of V to Fe, which have little orbital moment, were all too small in size in HSE06, by 30 to 57%. The 5 d⁷ and d⁸ ions of Co, Ni and Cu, whose orbital term is left out, were all too large, by 15 to 216%. For nuclei other than transition-metal guests' own, the method passed its check against 73 measured couplings of 45 centres: HSE06's median error in a coupling's size was 7%, with 65 within 30%. DD-PBE0's was 7%, r²SCAN's 10% and PBEsol's 19%. HSE06's median error in 16 measured quadrupole couplings' sizes was 8%, and 58 of 71 centres had the point group of their source's model. Signs weren't checked, and many of the measured values were read from abstracts or from others' tables. Another 8 measured centres have no finished calculation.", "known_error": "In tests in HSE06 on a few centres, the largest coupling of the atom with the most spin changed by up to 7% in a cell twice as large (5 centres, in SiC, AlN, Si₃N₄ and HfO₂), by up to 3% with a higher cutoff and finer grids (9 centres), and by under 1% when relaxed further (10). In the first two of those tests, weaker couplings changed by up to 11% and 6%. All of those were at the Γ point. For five more centres in smaller cells of InGaZnO₄, In₂O₃ and ZnO, three of them at a mean-value point, the higher cutoff and finer grids changed none by over 4%. In narrower gaps the spin reaches further, and the errors are larger: for Se⁺ in Si, in PBEsol, 512 sites on a mesh changed the nearest Si's coupling by about 20%, and a weaker one by over a factor of two. Each PAW file was tested on a few small radicals or free ions, against all-electron X2C in PySCF in the same functional, with the coupling's operator by our own code. Each isotope below has VASP's error in a for the worst test with s-like spin, and for the worst with pure p or d spin, whose a comes from polarisation alone, where there was such a test. Those errors are percentages of the all-electron HSE06 value, and a positive one lies on the side away from zero. With p or d spin, much of r²SCAN's and PBEsol's difference from HSE06 in a is this error in the core's treatment, so b and the atoms' spins compare the functionals more fairly. The field gradients weren't tested in that way. Quadrupole couplings of B, Zn, Ga, Ge and In may be somewhat off. Searching 61 defects again, with three times the random moves, found a lower state at 7 of their 183 stable charges (4%).", "definitions": "Couplings are for H = S·A·I, with the state's whole spin S, and include the sign of the isotope's magnetic moment. The isotropic part a is the contact term. The axial part b is half of the dipolar principal value of largest size, so an axial tensor has a + 2b along its axis and a − b across it. At g = 2, 28.0 MHz splits a line by 1 mT. Vzz is the electric field gradient's principal value of largest size, and η is |Vxx − Vyy|/|Vzz|. In the methods other than HSE06, b and Vzz are from the principal values whose axes lie nearest to HSE06's. An atom's spin is the net spin, in electrons, of all the space that is nearer to it than to any other atom, so a vacancy's is shared among its neighbours. The parts by angular momentum are those within its PAW sphere, which misses much of a diffuse orbital and can take in some of a neighbour's. Places are in Å from the defect's middle. They and the axes are in the Cartesian frame of the primitive cell below. A small v is a vacancy.", "notes": ["Spin lies in the d shell of Ag. Except in high-spin d⁵ and octahedral d³, the missing orbital term can change its couplings by up to a factor of three, or even their sign.", "The quadrupole coupling of Li may be somewhat too large. "], "structure_in_HSE06": {"in_words": "One Li lies between the sites, with 3 O at 1.83 to 1.95 Å, 5 Zn at 2.42 to 2.59 Å and 1 Ag at 2.60 Å. One Ag lies 0.54 Å from a 4-fold site of Zn, with 4 O at 2.03 to 2.38 Å and 1 Li at 2.60 Å. Those two atoms are 2.60 Å apart.", "atoms_as_element_x_y_z_spin": ["Li 0.00 1.07 -0.73 0.00", "Ag 0.00 -1.07 0.73 0.42", "O -1.62 0.36 -0.26 0.08", "O 1.62 0.35 -0.26 0.08", "O 0.00 2.96 -0.24 0.00", "O 0.00 -2.74 -0.43 0.18", "O 0.00 -0.54 2.70 0.16", "Zn -1.74 2.21 0.50 0.00", "Zn 1.74 2.21 0.50 0.00", "Zn -1.72 0.26 -2.29 0.00", "Zn 1.72 0.25 -2.29 0.00", "Zn 0.00 3.16 -2.26 0.00", "O 0.00 -0.59 -2.80 0.00"]}, "spin_on_all_atoms_by_element": {"HSE06": {"Ag": 0.42, "Li": 0.0, "O": 0.57, "Zn": 0.02}, "DD-PBE0": {"Ag": 0.41, "Li": 0.0, "O": 0.57, "Zn": 0.03}, "r²SCAN": {"Ag": 0.33, "Li": 0.0, "O": 0.61, "Zn": 0.07}, "PBEsol": {"Ag": 0.28, "Li": 0.0, "O": 0.62, "Zn": 0.11}, "PBEsol on the mesh": {"Ag": 0.3, "Li": 0.0, "O": 0.61, "Zn": 0.09}}, "isotopes": {"¹⁰⁷Ag": {"I": "1/2", "γ/2π_MHz/T": -1.731, "natural_abundance_percent": 51.839, "tests_on_radicals": {"with pure d spin": {"all_electron_a_in_HSE06_MHz": 108, "VASP's_error_percent": {"HSE06": 2}}, "with s-like spin": {"all_electron_a_in_HSE06_MHz": -1759, "VASP's_error_percent": {"HSE06": 1, "r²SCAN": 1, "PBEsol": 0}}, "VASP's_error_in_b_in_HSE06_percent": 1}}, "⁷Li": {"I": "3/2", "γ/2π_MHz/T": 16.548, "Q_barn": -0.04, "natural_abundance_percent": 92.41, "tests_on_radicals": {"with s-like spin": {"all_electron_a_in_HSE06_MHz": 385, "VASP's_error_percent": {"HSE06": -5, "r²SCAN": -7, "PBEsol": -4}}}}, "¹⁷O": {"I": "5/2", "γ/2π_MHz/T": -5.774, "Q_barn": -0.0256, "natural_abundance_percent": 0.038, "tests_on_radicals": {"with s-like spin": {"all_electron_a_in_HSE06_MHz": -275, "VASP's_error_percent": {"HSE06": 3, "r²SCAN": 15, "PBEsol": 6}}, "with pure p spin": {"all_electron_a_in_HSE06_MHz": -58.8, "VASP's_error_percent": {"HSE06": 5, "r²SCAN": 69, "PBEsol": 19}}, "VASP's_error_in_b_in_HSE06_percent": 2}}, "⁶⁷Zn": {"I": "5/2", "γ/2π_MHz/T": 2.669, "Q_barn": 0.122, "natural_abundance_percent": 4.1, "tests_on_radicals": {"with s-like spin": {"all_electron_a_in_HSE06_MHz": 577, "VASP's_error_percent": {"HSE06": -2, "r²SCAN": -1, "PBEsol": 0}}, "VASP's_error_in_b_in_HSE06_percent": 3}}}, "about_the_shells": "No symmetry was imposed on the runs. The approximate point group has those of the crystal's operations that keep the nearby atoms within 0.07 Å (0.2 Å in a flexible network, if its bonds match), and the main spins and their couplings within 15%, in HSE06 or on a mesh if one was run. Spins and tensors are averaged over it, since the supercell and its k-point often have less symmetry than the defect. Where they split like nuclei by more than that, the group found is too low. A shell is the nuclei of one element that lie about as far from the defect's middle and whose principal values match within about 5% of the largest, by symmetry or by chance. Its values are their mean, and its place, neighbours and axis are those of one of them. Only the defect's own atoms, those with the most spin and the most strongly coupled are given, and none that lies nearly as close to the defect's image in the next cell. The values are for one frozen structure, whose spin can be gathered on fewer atoms than ESR finds. A real centre that hops or tunnels between like distortions shows their average, and one on another of the host's sites may differ.", "approximate_point_group": "Cs", "shells": [{"nucleus": "¹⁰⁷Ag", "count": 1, "role": "the defect's own and the one with the most spin in HSE06", "place_Å": "0.00 -1.07 0.73", "neighbours": "4 O at 2.03 to 2.38 Å and 1 Li at 2.60 Å", "spin_on_each_atom": {"HSE06": 0.417, "DD-PBE0": 0.411, "r²SCAN": 0.325, "PBEsol": 0.275, "PBEsol on the mesh": 0.304}, "spin_in_its_sphere_in_HSE06": {"s": 0.011, "d": 0.379}, "isotropic_a_MHz": {"HSE06": -65.3, "DD-PBE0": -66.2, "r²SCAN": -64.8, "PBEsol": -78.3, "PBEsol on the mesh": -75.1}, "core's_part_of_a_in_HSE06_MHz": 13.9, "axial_b_MHz": {"HSE06": -28.3, "DD-PBE0": -27.7, "r²SCAN": -21.6, "PBEsol": -16.8, "PBEsol on the mesh": -18.7}, "principal_values_in_HSE06_MHz": [-122, -43.4, -30.7], "axis_of_b_in_HSE06": "0.00 0.61 0.79"}, {"nucleus": "⁷Li", "count": 1, "role": "the defect's own", "place_Å": "0.00 1.07 -0.73", "from_the_nearest_atom_with_the_most_spin_Å": 2.6, "neighbours": "3 O at 1.83 to 1.95 Å, 5 Zn at 2.42 to 2.59 Å and 1 Ag at 2.60 Å", "spin_on_each_atom": {"HSE06": -0.004, "DD-PBE0": -0.004, "r²SCAN": -0.003, "PBEsol": -0.002, "PBEsol on the mesh": -0.002}, "isotropic_a_MHz": {"HSE06": -1.76, "DD-PBE0": -1.71, "PBEsol": -1.15, "PBEsol on the mesh": -1.1}, "axial_b_MHz": {"HSE06": -0.7, "DD-PBE0": -0.7, "r²SCAN": -0.61, "PBEsol": -0.55, "PBEsol on the mesh": -0.6}, "principal_values_in_HSE06_MHz": [-3.17, -1.65, -0.47], "quadrupole_coupling_eQVzz/h_MHz": {"HSE06": -0.31, "DD-PBE0": -0.3, "r²SCAN": -0.31, "PBEsol": -0.28, "PBEsol on the mesh": -0.27}, "η_in_HSE06": 0.37}, {"nucleus": "¹⁷O", "count": 1, "place_Å": "0.00 -2.74 -0.43", "from_the_nearest_atom_with_the_most_spin_Å": 2.03, "neighbours": "3 Zn at 1.95 to 1.99 Å and 1 Ag at 2.03 Å", "spin_on_each_atom": {"HSE06": 0.18, "DD-PBE0": 0.179, "r²SCAN": 0.16, "PBEsol": 0.136, "PBEsol on the mesh": 0.146}, "spin_in_its_sphere_in_HSE06": {"s": 0.004, "p": 0.154}, "isotropic_a_MHz": {"HSE06": -23.4, "DD-PBE0": -22.1, "r²SCAN": -26.7, "PBEsol": -9.31, "PBEsol on the mesh": -11.3}, "core's_part_of_a_in_HSE06_MHz": 25.9, "axial_b_MHz": {"HSE06": -30.3, "DD-PBE0": -30.1, "r²SCAN": -26.6, "PBEsol": -21.7, "PBEsol on the mesh": -23.1}, "principal_values_in_HSE06_MHz": [-84.0, 7.04, 6.87], "axis_of_b_in_HSE06": "0.00 1.00 0.05", "quadrupole_coupling_eQVzz/h_MHz": {"HSE06": -2.88, "DD-PBE0": -2.85, "r²SCAN": -2.32, "PBEsol": -1.92, "PBEsol on the mesh": -2.01}, "η_in_HSE06": 0.26}, {"nucleus": "¹⁷O", "count": 1, "place_Å": "0.00 -0.54 2.70", "from_the_nearest_atom_with_the_most_spin_Å": 2.04, "neighbours": "3 Zn at 1.96 to 2.03 Å and 1 Ag at 2.04 Å", "spin_on_each_atom": {"HSE06": 0.163, "DD-PBE0": 0.162, "r²SCAN": 0.148, "PBEsol": 0.127, "PBEsol on the mesh": 0.136}, "spin_in_its_sphere_in_HSE06": {"s": 0.004, "p": 0.141}, "isotropic_a_MHz": {"HSE06": -20.8, "DD-PBE0": -19.7, "r²SCAN": -24.4, "PBEsol": -8.33, "PBEsol on the mesh": -10.2}, "core's_part_of_a_in_HSE06_MHz": 23.6, "axial_b_MHz": {"HSE06": -27.8, "DD-PBE0": -27.6, "r²SCAN": -24.7, "PBEsol": -20.5, "PBEsol on the mesh": -21.7}, "principal_values_in_HSE06_MHz": [-76.4, 7.21, 6.88], "axis_of_b_in_HSE06": "0.00 -0.41 0.91", "quadrupole_coupling_eQVzz/h_MHz": {"HSE06": -2.28, "DD-PBE0": -2.25, "r²SCAN": -1.8, "PBEsol": -1.4, "PBEsol on the mesh": -1.53}, "η_in_HSE06": 0.27}, {"nucleus": "¹⁷O", "count": 2, "place_Å": "-1.62 0.36 -0.26", "from_the_nearest_atom_with_the_most_spin_Å": 2.38, "neighbours": "1 Li at 1.83 Å, 3 Zn at 1.98 to 2.03 Å and 1 Ag at 2.38 Å", "spin_on_each_atom": {"HSE06": 0.077, "DD-PBE0": 0.077, "r²SCAN": 0.076, "PBEsol": 0.071, "PBEsol on the mesh": 0.077}, "spin_in_its_sphere_in_HSE06": {"s": 0.003, "p": 0.07}, "isotropic_a_MHz": {"HSE06": -17.7, "DD-PBE0": -17.1, "r²SCAN": -18.2, "PBEsol": -12.1, "PBEsol on the mesh": -10.3}, "core's_part_of_a_in_HSE06_MHz": 11.5, "axial_b_MHz": {"HSE06": -13.5, "DD-PBE0": -13.6, "r²SCAN": -13.0, "PBEsol": -11.5, "PBEsol on the mesh": -12.4}, "principal_values_in_HSE06_MHz": [-44.6, -4.24, -4.1], "axis_of_b_in_HSE06": "-0.59 0.68 -0.44", "quadrupole_coupling_eQVzz/h_MHz": {"HSE06": 1.24, "DD-PBE0": 1.26, "r²SCAN": 1.33, "PBEsol": 1.34, "PBEsol on the mesh": 1.32}, "η_in_HSE06": 0.51}, {"nucleus": "⁶⁷Zn", "count": 1, "place_Å": "0.00 -2.53 3.11", "from_the_nearest_atom_with_the_most_spin_Å": 2.79, "neighbours": "4 O at 1.94 to 2.03 Å", "spin_on_each_atom": {"HSE06": 0.008, "DD-PBE0": 0.009, "r²SCAN": 0.012, "PBEsol": 0.015, "PBEsol on the mesh": 0.015}, "spin_in_its_sphere_in_HSE06": {"s": -0.003, "p": -0.002, "d": 0.011}, "isotropic_a_MHz": {"HSE06": -10.5, "DD-PBE0": -10.3, "r²SCAN": -10.2, "PBEsol": -6.24, "PBEsol on the mesh": -6.23}, "axial_b_MHz": {"HSE06": -1.22, "DD-PBE0": -1.27, "r²SCAN": -1.65, "PBEsol": -1.73, "PBEsol on the mesh": -1.72}, "principal_values_in_HSE06_MHz": [-12.9, -10.1, -8.46], "axis_of_b_in_HSE06": "1.00 0.00 0.00", "quadrupole_coupling_eQVzz/h_MHz": {"HSE06": 9.32, "DD-PBE0": 9.35, "r²SCAN": 9.17, "PBEsol": 9.02, "PBEsol on the mesh": 8.97}, "η_in_HSE06": 0.72}, {"nucleus": "⁶⁷Zn", "count": 2, "place_Å": "-1.66 -3.51 0.37", "from_the_nearest_atom_with_the_most_spin_Å": 2.97, "neighbours": "4 O at 1.95 to 1.99 Å", "spin_on_each_atom": {"HSE06": 0.004, "DD-PBE0": 0.005, "r²SCAN": 0.008, "PBEsol": 0.011, "PBEsol on the mesh": 0.01}, "spin_in_its_sphere_in_HSE06": {"s": -0.002, "p": -0.002, "d": 0.007}, "isotropic_a_MHz": {"HSE06": -6.82, "DD-PBE0": -6.7, "r²SCAN": -7.57, "PBEsol": -5.19, "PBEsol on the mesh": -4.84}, "axial_b_MHz": {"HSE06": -0.81, "DD-PBE0": -0.84, "r²SCAN": -1.19, "PBEsol": -1.25, "PBEsol on the mesh": -1.22}, "principal_values_in_HSE06_MHz": [-8.44, -6.53, -5.5], "axis_of_b_in_HSE06": "0.37 -0.29 0.88", "quadrupole_coupling_eQVzz/h_MHz": {"HSE06": -6.58, "DD-PBE0": -6.55, "r²SCAN": -5.89, "PBEsol": -5.7, "PBEsol on the mesh": -5.79}, "η_in_HSE06": 0.68}, {"nucleus": "¹⁷O", "count": 1, "place_Å": "0.00 -2.52 5.05", "from_the_nearest_atom_with_the_most_spin_Å": 4.55, "neighbours": "4 Zn at 1.94 to 1.98 Å", "spin_on_each_atom": {"HSE06": 0.01, "DD-PBE0": 0.01, "r²SCAN": 0.016, "PBEsol": 0.017, "PBEsol on the mesh": 0.015}, "spin_in_its_sphere_in_HSE06": {"p": 0.009}, "isotropic_a_MHz": {"HSE06": -1.84, "DD-PBE0": -1.81, "r²SCAN": -2.83, "PBEsol": -1.31, "PBEsol on the mesh": -2.76}, "core's_part_of_a_in_HSE06_MHz": 1.55, "axial_b_MHz": {"HSE06": -1.89, "DD-PBE0": -1.93, "r²SCAN": -2.79, "PBEsol": -2.91, "PBEsol on the mesh": -2.46}, "principal_values_in_HSE06_MHz": [-5.63, 0.05, 0.05], "axis_of_b_in_HSE06": "0.00 -0.49 0.87", "quadrupole_coupling_eQVzz/h_MHz": {"HSE06": 0.21, "DD-PBE0": 0.21, "r²SCAN": 0.24, "PBEsol": 0.26, "PBEsol on the mesh": 0.21}, "η_in_HSE06": 0.33}], "agreement_between_methods": {"about": "Each is against HSE06. The overlap is 1 − Σ|s − s′|/Σ(|s| + |s′|) over all atoms, and is 1 where their spins are the same. The counts and the mean are over the shells above that have a principal value of 5 MHz or more in HSE06, and the mean is of the changes' sizes, in the principal value whose axis lies nearest to that of HSE06's largest. DD-PBE0 has nearly HSE06's share of exact exchange in this host, so their agreement is little test.", "DD-PBE0": {"overlap_of_the_atoms'_spins": 0.99, "shells_with_the_same_sign_of_a": "7 of 7", "same_strongest_shell": true, "mean_change_in_the_largest_principal_value_percent": 1}, "r²SCAN": {"overlap_of_the_atoms'_spins": 0.87, "shells_with_the_same_sign_of_a": "7 of 7", "same_strongest_shell": true, "mean_change_in_the_largest_principal_value_percent": 13}, "PBEsol": {"overlap_of_the_atoms'_spins": 0.77, "shells_with_the_same_sign_of_a": "7 of 7", "same_strongest_shell": true, "mean_change_in_the_largest_principal_value_percent": 23}}, "host_crystal": {"space_group": "P6_3mc", "primitive_cell_Å": ["3.2354 0.0000 0.0000", "-1.6177 2.8020 0.0000", "0.0000 0.0000 5.2115"], "supercell_matrix": [[2, 4, -1], [1, -3, -1], [-4, -3, -1]], "nearest_image_Å": 12.4}, "run_times": ["a rough start in PBEsol or PBEsol+U, an HSE06 relaxation, and the couplings in HSE06 and then in the three other methods, and in PBEsol on a mesh, in VASP (141 atoms): 5,365 s on 32 vCPUs (Intel Xeon)."]}